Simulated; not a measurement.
{"formula": "CuMnO2", "space_group": "C2/m", "property": "core-level binding energy in X-ray photoemission", "of": {"line": "O 1s"}, "method": {"name": "HSE06 without the valence electrons' spin–orbit coupling, with a core electron taken out of one atom in a supercell of 64 atoms, and the valence electrons relaxed (ΔSCF)", "program": "dft", "known_error": "In our tests without moments, this calculation in HSE06 missed 25 measured lines of B to Ti by 0.45 eV on average, mostly on the low side."}, "notes": ["The spins were started in the crystal's antiferromagnetic order, but without its U.", "Counted from the valence band's top, an energy tells as much of that top as of the atom's charge, and a spectrum that is counted from the Fermi level would lie higher.", "The energies are the calculation's own, with no measured line to set their scale. In the supercell, the DFT code's search for a lower state of the electrons was off. Satellites, vibrations and surfaces are left out.", "The remaining notes are on the crystal's structure and ground state.", "In our tests on oxides, the gap in r²SCAN with a U missed measured ones by 0.5 eV on average, and was about as often too wide as too narrow.", "r²SCAN+U can choose the wrong magnetic order, or give one to a crystal that really has none."], "caution": "The crystal's structure or ground state is in some doubt; see the notes after the results.", "structure": {"cell": {"a": 5.617, "b": 2.895, "c": 5.87, "beta": 103.99}, "sites": [["Cu", "2a", 0, 0, 0], ["Mn", "2d", 0, 0.5, 0.5], ["O", "4i", 0.0937, 0, 0.3197]], "relaxed_in": "r²SCAN+U (U = 1.7 eV on Mn)", "starting_structure": "a calculated one from the Materials Project"}, "values": {"binding_energy_from_the_valence_band_top_eV": 528.49, "counted_from": "the valence band's top"}, "ground_state": {"method": "r²SCAN+U", "program": "dft", "energy_above_hull_meV_per_atom": 0, "magnetic_order": "antiferromagnetic"}, "notes_on_the_results": {"notes": ["The same calculation in plain r²SCAN gives 529.79 eV. Part of that difference is the core's own, and alike in all of the element's crystals.", "The hole leaves the supercell charged. The DFT code adds 0.25 eV for its periodic images, with the electrons' permittivity of 6.8 to 11.4 that it gives in PBEsol+U.", "The remaining notes are on the crystal's structure and ground state.", "In its magnetic order, a distortion strains the crystal by up to 0.3%, which is averaged out in the structure that is given."]}, "run_times": {"this_property": ["HSE06 single point (8 atoms, 96 k-points, spin-polarised): 2.7 min on 16 vCPUs (AMD EPYC).", "PBEsol+U DFPT permittivity and Born charges with their ground state (8 atoms, 330 k-points, further k-points of its own for the field's response, spin-polarised): 61 s on 16 vCPUs (AMD EPYC).", "pydefect, image-charge correction: 2 s on 4 vCPUs (AMD EPYC).", "HSE06 ΔSCF core-level binding energy from a ground state and a core-hole run (64 atoms, 12 k-points, spin-polarised): 52 min on 32 vCPUs (AMD EPYC).", "r²SCAN+U single point (8 atoms, 96 k-points, spin-polarised): 13 s on 4 vCPUs (AMD EPYC).", "r²SCAN single point (8 atoms, 96 k-points, spin-polarised): 23 s on 4 vCPUs (AMD EPYC).", "r²SCAN ΔSCF core-level binding energy from a ground state and a core-hole run (64 atoms, 12 k-points, spin-polarised): 6.0 min on 16 vCPUs (AMD EPYC).", "Together these used 30 vCPU-hours."]}}